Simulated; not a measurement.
{"material": "amorphous SiO₂/largely crystalline HfO₂ with an oxide layer of 50% Ra and 50% Yb", "family": "dipole layers between amorphous silica and largely crystalline hafnia", "design": {"dopant": "Yb", "codopant": "Ra", "share": 50}, "added_cations_1e14_per_cm2": {"Ra": 3.63, "Yb": 3.63}, "method": "Learned potentials made this structure. NEP89 quenched the two films, and PET-MAD relaxed them, and then, with every mass set to 25 u, melted the middle of the stack at 5000 K, held it at 3200 K for 4.5 ps, cooled it to 1400 K in 9 ps and then to 100 K, and relaxed it. r²SCAN in VASP at 420 eV (PAW, Γ point, dipole correction) then relaxed it for up to 12 steps, towards 0.12 eV/Å. Atoms tagged 0 stayed where the potentials put them, and those tagged 2 moved as one body. A threshold shift is the vacuum step of a blank, which is the same stack with a layer of HfO₂, less this stack's. The learned potential is poor for open 4f shells, so it melted Lu in place of Yb, and only the DFT relaxation tells the two apart. There Yb is trivalent, with its 4f electrons held in the core, so their levels are left out of the gap. Our DFT code has no PAW file of Eu, Gd or Yb with 4f in the core, so VASP calculated these cells. The undoped ones are our DFT code's.", "check_against_measurements": "This method missed its check: for six elements, differences between mean shifts were 0.32 V off, where 0.25 was allowed and predicting no change gives 0.44. That supports a large change's direction, and not its size. The other quantities are unchecked. No measured shift was compared for Ra. No measured shift was compared for Yb.", "limits": "There is no silicon channel, gate metal or fixed charge, and the layer was put at the interface by hand. The potentials have no explicit long-range electrostatics. PET-MAD's energies favour large dipoles more than r²SCAN's do, so it probably exaggerates differences between layers. The slab's free faces can set its gap. The melt's height is fixed by an assumed volume for each oxide, which the added thickness mostly repeats.", "note": "This is one small glass. Its step scatters from glass to glass by 0.6 to 1.2 V, depending on the layer, so only the mean of many is a prediction. A state's shares are of its weight inside VASP's PAW spheres, and another division would give other shares.", "zero_of_the_shifts": "The blank only adds HfO₂ to HfO₂, which should shift nothing, yet its vacuum step lies 0.26 ± 0.05 V from that of the stack with no layer, for an unknown cause. So the zero of these shifts is unsure by about that much, and those from the blank were mostly more negative than the measured ones.", "threshold_shift_of_all_cells_V": {"mean": -0.791, "standard_error": 0.085, "cells": 128, "mean_from_the_stack_with_no_layer": -0.526}, "r2SCAN": {"vacuum_step_hafnia_less_silica_eV": -0.379, "slab_gap_eV": 4.006, "highest_filled_state_shares": {"Si": 0.0, "O": 0.8, "Hf": 0.03, "Ra": 0.02, "Yb": 0.14}, "lowest_empty_state_shares": {"Si": 0.36, "O": 0.52, "Hf": 0.02, "Ra": 0.03, "Yb": 0.07}, "threshold_shift_V": -0.869, "largest_force_left_eV_per_angstrom": 0.115, "dopants": {"Ra": {"effective_coordination_number": 5.57, "oxygen_bond_angstrom": 2.763, "share_of_its_oxygens_on_Si": 0.35, "share_of_its_oxygens_on_Hf": 0.53}, "Yb": {"effective_coordination_number": 4.77, "oxygen_bond_angstrom": 2.146, "share_of_its_oxygens_on_Si": 0.29, "share_of_its_oxygens_on_Hf": 0.57}}, "Si_O_Si_bridges": 45, "oxygens_on_one_Si": 6, "O_O_bonds": 0}, "structure_from_the_learned_potentials": {"cell_angstrom": [10.5, 10.5, 30.0], "elements": "Si O O O O O O Si O Si O O Si O Si Si O O O O O O O Si O Si Si Si O Si O O Si O Si O O O Si Si O O O O O O Si Si O O O O O O Si Si O O O O O Si Si O O O O Si O Si O Si Hf O O Hf O O Hf Hf Hf O O Hf O O Hf O O O O O O Hf Hf O O Hf O O O O O O O O Hf O O Hf O O Hf Hf O O Hf O O O O O O Hf O Hf O O O Hf O O O Hf Hf Hf Hf O O O O O Hf Hf O Ra O O O Yb Ra O Yb Yb Ra O O O O O Ra Yb", "tags": "111010101010111010011001010101100011111010010110000111001101001101000001211112221112221121212212111211121112221221221211222121111212212121212222111111111111111111", "positions_angstrom": [[7.218, 4.614, 12.174], [3.442, 10.334, 10.55], [1.16, 0.864, 16.62], [4.388, 4.452, 6.324], [1.736, 8.787, 11.748], [7.135, 4.186, 6.257], [2.082, 2.135, 19.009], [8.097, 5.47, 6.633], [8.342, 4.024, 13.181], [2.338, 1.19, 6.069], [6.471, 1.159, 10.073], [5.652, 2.505, 7.702], [4.955, 6.905, 9.688], [6.475, 6.52, 10.22], [8.957, 2.514, 13.036], [0.326, 8.301, 8.694], [7.399, 8.596, 14.45], [5.387, 7.601, 8.302], [7.51, 8.94, 7.235], [6.518, 9.847, 12.217], [10.085, 7.431, 12.624], [2.685, 3.723, 8.036], [7.8, 0.941, 7.826], [1.208, 2.694, 11.352], [9.202, 10.196, 5.68], [6.46, 0.882, 11.679], [0.176, 9.542, 6.011], [2.787, 5.468, 11.01], [9.549, 5.746, 5.932], [3.607, 1.29, 11.142], [1.505, 6.447, 10.997], [5.148, 8.707, 6.04], [6.307, 1.23, 8.473], [0.181, 9.492, 7.625], [2.813, 8.886, 10.49], [5.771, 3.816, 12.155], [10.075, 8.128, 10.108], [3.812, 5.686, 9.759], [7.29, 5.338, 9.377], [5.132, 10.328, 6.296], [6.495, 5.87, 13.015], [1.743, 5.409, 6.096], [5.978, 4.854, 8.538], [2.294, 1.674, 12.061], [0.517, 6.892, 7.903], [3.568, 2.19, 9.79], [5.04, 4.954, 13.109], [0.481, 6.482, 6.329], [0.49, 7.967, 5.544], [2.345, 2.781, 5.611], [3.814, 0.568, 5.751], [4.151, 7.968, 10.623], [1.915, 8.606, 9.187], [2.03, 4.076, 11.285], [2.765, 4.144, 6.466], [6.256, 7.944, 6.971], [7.88, 4.557, 10.684], [4.69, 8.76, 14.042], [8.501, 5.274, 8.208], [4.923, 1.369, 12.081], [6.557, 0.323, 5.634], [7.849, 10.387, 6.564], [6.117, 9.417, 13.786], [4.433, 9.126, 19.012], [1.267, 0.123, 5.439], [0.982, 2.306, 9.785], [5.297, 0.058, 7.922], [2.272, 2.344, 8.782], [1.971, 1.234, 7.652], [5.749, 4.013, 7.148], [7.004, 6.656, 6.353], [0.527, 7.697, 11.406], [9.971, 2.307, 24.126], [9.807, 9.294, 18.668], [7.279, 4.02, 20.876], [0.748, 6.015, 20.411], [6.226, 0.337, 14.623], [3.573, 4.056, 24.552], [2.13, 7.554, 23.031], [4.721, 5.804, 24.119], [3.162, 7.647, 18.287], [9.828, 7.616, 20.56], [6.877, 7.55, 20.777], [9.969, 5.806, 24.134], [5.971, 5.805, 22.534], [6.013, 0.554, 24.5], [0.752, 2.199, 20.41], [4.054, 6.651, 16.849], [8.821, 7.557, 24.561], [7.285, 9.322, 18.909], [8.824, 0.563, 24.56], [9.92, 0.535, 20.537], [8.822, 4.055, 24.556], [4.72, 9.301, 24.124], [0.578, 9.295, 20.436], [0.72, 9.299, 22.549], [9.749, 2.564, 19.009], [8.236, 4.006, 18.883], [8.806, 7.22, 17.141], [0.764, 4.058, 24.499], [8.821, 0.734, 17.11], [4.694, 0.726, 20.419], [1.463, 4.126, 20.822], [3.248, 9.303, 22.737], [1.89, 7.64, 20.914], [10.041, 9.41, 15.226], [0.575, 9.587, 16.972], [8.5, 2.307, 22.737], [0.764, 0.556, 24.499], [7.386, 7.556, 23.027], [4.784, 3.876, 20.069], [3.573, 7.554, 24.551], [9.972, 9.305, 24.136], [5.742, 5.674, 20.4], [8.499, 9.308, 22.75], [3.245, 5.804, 22.735], [8.501, 0.558, 19.101], [0.727, 2.305, 22.543], [4.092, 1.245, 17.466], [7.194, 0.516, 20.868], [0.719, 5.809, 22.547], [3.252, 2.303, 22.742], [6.014, 4.061, 24.499], [5.916, 2.33, 20.475], [3.573, 0.552, 24.555], [5.889, 9.409, 20.371], [1.529, 6.369, 18.52], [9.602, 5.461, 19.302], [2.285, 8.692, 16.492], [7.387, 0.557, 23.032], [4.215, 6.525, 19.63], [8.498, 5.807, 22.746], [6.013, 7.551, 24.495], [8.431, 7.554, 19.071], [7.384, 4.057, 23.027], [3.244, 0.471, 19.023], [4.72, 2.304, 24.131], [8.727, 4.153, 16.973], [5.974, 2.311, 22.549], [1.126, 3.947, 16.587], [0.763, 7.556, 24.509], [5.974, 9.3, 22.542], [2.135, 4.054, 23.026], [2.136, 0.553, 23.028], [1.836, 9.431, 18.816], [3.542, 0.614, 15.09], [9.277, 1.917, 14.502], [7.779, 1.64, 12.296], [7.115, 2.224, 18.857], [8.262, 0.153, 15.225], [6.412, 6.292, 16.031], [3.773, 5.633, 12.323], [9.365, 7.607, 14.523], [10.204, 2.461, 16.607], [2.696, 7.015, 14.529], [10.321, 2.638, 12.152], [4.632, 4.688, 14.608], [1.93, 0.483, 20.93], [0.353, 6.485, 15.306], [6.992, 5.762, 18.78], [3.432, 3.916, 17.673], [10.459, 5.625, 17.106]]}, "structure_after_r2SCAN": {"cell_angstrom": [10.5, 10.5, 30.0], "elements": "Si O O O O O O Si O Si O O Si O Si Si O O O O O O O Si O Si Si Si O Si O O Si O Si O O O Si Si O O O O O O Si Si O O O O O O Si Si O O O O O Si Si O O O O Si O Si O Si Hf O O Hf O O Hf Hf Hf O O Hf O O Hf O O O O O O Hf Hf O O Hf O O O O O O O O Hf O O Hf O O Hf Hf O O Hf O O O O O O Hf O Hf O O O Hf O O O Hf Hf Hf Hf O O O O O Hf Hf O Ra O O O Yb Ra O Yb Yb Ra O O O O O Ra Yb", "tags": "111010101010111010011001010101100011111010010110000111001101001101000001211112221112221121212212111211121112221221221211222121111212212121212222111111111111111111", "positions_angstrom": [[7.184, 4.75, 12.191], [3.433, 10.371, 10.584], [0.96, 1.211, 16.598], [4.388, 4.452, 6.324], [1.705, 8.82, 11.728], [7.135, 4.186, 6.257], [1.966, 2.575, 18.999], [8.097, 5.47, 6.633], [8.359, 4.196, 13.149], [2.338, 1.19, 6.069], [6.499, 1.207, 10.061], [5.652, 2.505, 7.702], [4.942, 6.935, 9.7], [6.471, 6.546, 10.203], [8.94, 2.676, 13.039], [0.326, 8.301, 8.694], [7.27, 8.844, 14.555], [5.387, 7.601, 8.302], [7.51, 8.94, 7.235], [6.542, 9.979, 12.227], [10.018, 7.566, 12.62], [2.685, 3.723, 8.036], [7.8, 0.941, 7.826], [1.207, 2.747, 11.364], [9.202, 10.196, 5.68], [6.472, 1.003, 11.684], [0.176, 9.542, 6.011], [2.77, 5.53, 11.046], [9.549, 5.746, 5.932], [3.608, 1.338, 11.147], [1.452, 6.467, 11.012], [5.148, 8.707, 6.04], [6.307, 1.23, 8.473], [0.181, 9.492, 7.625], [2.799, 8.926, 10.496], [5.731, 3.964, 12.234], [10.057, 8.147, 10.088], [3.794, 5.729, 9.779], [7.282, 5.349, 9.381], [5.132, 10.328, 6.296], [6.499, 6.045, 12.994], [1.743, 5.409, 6.096], [5.978, 4.854, 8.538], [2.29, 1.715, 12.059], [0.517, 6.892, 7.903], [3.573, 2.19, 9.764], [5.029, 5.161, 13.152], [0.481, 6.482, 6.329], [0.49, 7.967, 5.544], [2.345, 2.781, 5.611], [3.814, 0.568, 5.751], [4.149, 8.025, 10.598], [1.915, 8.627, 9.178], [2.065, 4.109, 11.308], [2.765, 4.144, 6.466], [6.256, 7.944, 6.971], [7.844, 4.586, 10.693], [4.606, 8.962, 13.962], [8.501, 5.274, 8.208], [4.932, 1.494, 12.044], [6.557, 0.323, 5.634], [7.849, 10.387, 6.564], [6.031, 9.633, 13.794], [4.292, 9.58, 19.021], [1.267, 0.123, 5.439], [0.987, 2.346, 9.792], [5.297, 0.058, 7.922], [2.272, 2.344, 8.782], [1.971, 1.234, 7.652], [5.749, 4.013, 7.148], [7.004, 6.656, 6.353], [0.49, 7.736, 11.414], [9.784, 2.78, 24.115], [9.668, 9.774, 18.689], [7.122, 4.479, 20.895], [0.63, 6.462, 20.413], [6.101, 0.591, 14.557], [3.386, 4.529, 24.542], [1.944, 8.028, 23.02], [4.535, 6.277, 24.108], [3.051, 8.064, 18.321], [9.705, 8.067, 20.536], [6.747, 8.028, 20.802], [9.783, 6.279, 24.124], [5.784, 6.278, 22.523], [5.826, 1.027, 24.489], [0.641, 2.662, 20.387], [3.963, 7.044, 16.96], [8.635, 8.031, 24.55], [7.151, 9.784, 18.942], [8.638, 1.036, 24.55], [9.794, 0.997, 20.549], [8.636, 4.528, 24.545], [4.533, 9.775, 24.114], [0.441, 9.762, 20.426], [0.534, 9.773, 22.538], [9.617, 3.003, 19.022], [8.113, 4.462, 18.917], [8.731, 7.658, 17.203], [0.578, 4.531, 24.488], [8.592, 1.195, 17.15], [4.564, 1.203, 20.382], [1.324, 4.576, 20.856], [3.062, 9.776, 22.726], [1.726, 8.112, 20.93], [9.862, 9.75, 15.263], [0.447, 9.926, 16.98], [8.314, 2.781, 22.726], [0.578, 1.03, 24.488], [7.2, 8.03, 23.016], [4.696, 4.359, 19.958], [3.386, 8.028, 24.54], [9.785, 9.779, 24.125], [5.607, 6.143, 20.401], [8.313, 9.782, 22.739], [3.058, 6.278, 22.725], [8.359, 1.025, 19.14], [0.541, 2.778, 22.532], [3.976, 1.604, 17.45], [7.039, 0.986, 20.879], [0.532, 6.282, 22.536], [3.065, 2.777, 22.731], [5.827, 4.534, 24.488], [5.762, 2.806, 20.464], [3.387, 1.026, 24.544], [5.736, 9.876, 20.367], [1.411, 6.798, 18.542], [9.505, 5.851, 19.356], [2.147, 9.064, 16.486], [7.201, 1.031, 23.022], [4.089, 7.065, 19.758], [8.312, 6.281, 22.735], [5.826, 8.024, 24.484], [8.294, 8.023, 19.094], [7.198, 4.531, 23.016], [3.112, 0.906, 19.002], [4.533, 2.778, 24.121], [8.574, 4.587, 17.011], [5.787, 2.784, 22.538], [0.937, 4.325, 16.58], [0.577, 8.03, 24.498], [5.787, 9.774, 22.531], [1.948, 4.527, 23.016], [1.95, 1.027, 23.017], [1.699, 9.863, 18.809], [3.384, 0.803, 15.092], [9.186, 2.145, 14.535], [7.774, 1.806, 12.273], [7.0, 2.69, 18.891], [8.084, 0.449, 15.325], [6.357, 6.603, 16.104], [3.74, 5.782, 12.346], [9.262, 7.932, 14.504], [10.05, 2.828, 16.639], [2.635, 7.235, 14.581], [10.327, 2.722, 12.173], [4.626, 4.976, 14.663], [1.783, 0.936, 20.933], [0.218, 6.868, 15.346], [6.896, 6.241, 18.822], [3.338, 4.29, 17.517], [10.347, 6.015, 17.149]]}, "run_times": ["melt and quench of 2 cells with the learned potential PET-MAD, 64 runs (162 atoms): 2,057 to 6,083 s each on 4 vCPUs (AMD EPYC, Intel Xeon).", "r²SCAN relaxation in VASP, 128 runs (162 atoms): 1,213 to 7,098 s each on 16 vCPUs (AMD EPYC, Intel Xeon).", "HSE06 single point in VASP, 4 runs (162 atoms): 1,849 to 2,240 s each on 16 vCPUs (AMD EPYC, Intel Xeon)."]}